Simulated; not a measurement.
{"formula": "Ba3CaP2Br2", "space_group": "Cm", "property": "relaxed structure and formation energy", "method": {"name": "r²SCAN+rVV10", "program": "dft"}, "notes": ["A learned potential took the relaxation's first steps, and DFT finished it. No distortion of lower symmetry was looked for, except any that an order of spins or orbitals brings, so the crystal may be unstable against one.", "The hull is built from a list of measured and predicted phases of these elements, in the same method. Most of those were relaxed by a learned potential and then loosely by DFT, which in a few left the potential's cell as it was.", "A label such as Ba1 counts that element's sites, in the structure's order.", "Our list of phases has no other structure of this formula, so none was compared.", "The gap in r²SCAN+rVV10 is typically 20 to 30% too narrow, by our tests."], "structure": {"cell": {"a": 15.461, "b": 4.555, "c": 7.904, "beta": 99.78}, "sites": [["Ba", "2a", 0, 0, 0], ["Ba", "2a", 0.2255, 0, 0.7408], ["Ba", "2a", 0.508, 0, 0.4967], ["Ca", "2a", 0.7054, 0, 0.228], ["P", "2a", 0.1201, 0, 0.36], ["P", "2a", 0.6137, 0, 0.8771], ["Br", "2a", 0.3516, 0, 0.1348], ["Br", "2a", 0.8595, 0, 0.5953]], "relaxed_in": "r²SCAN+rVV10", "before_relaxation": {"source": "a calculated one, made by putting other elements into a structure from the Materials Project or the Crystallography Open Database and relaxing it with the learned potential PET-OMat", "space_group": "Cm", "cell": {"a": 15.89, "b": 4.591, "c": 7.974, "beta": 99.16}, "sites": [["Ba", "2a", 0, 0, 0], ["Ba", "2a", 0.2217, 0, 0.7384], ["Ba", "2a", 0.5071, 0, 0.4976], ["Ca", "2a", 0.6982, 0, 0.2211], ["P", "2a", 0.1175, 0, 0.3584], ["P", "2a", 0.6113, 0, 0.8748], ["Br", "2a", 0.3494, 0, 0.1325], ["Br", "2a", 0.8605, 0, 0.6088]]}}, "values": {"formation_energy_eV_per_atom": -1.815, "energy_above_hull_meV_per_atom": 26, "cohesive_energy_eV_per_atom": 4.18, "band_gap_eV": 1.49, "gap_is_direct": false, "least_direct_gap_eV": 1.5, "density_g_per_cm3": 4.08, "volume_Å3_per_atom": 34.29, "magnetic_order": "none", "dimensions_of_bonding": 3, "is_polar": true, "nearest_neighbours_Å": {"Ca–P": 2.89, "Ba–P": 3.12, "Ba–Br": 3.38, "Ca–Br": 3.38}, "neighbours": {"Ba1": "3 P (1 at 3.12 and 2 at 3.13 Å) and 3 Br (2 at 3.52 and 1 at 3.55 Å) [BaP₃Br₃ octahedron, angles 81 to 93°]", "Ba2 and Ba3": "3 P at 3.16 to 3.17 Å and 3 Br at 3.38 to 3.42 Å [BaP₃Br₃ octahedron, angles 78 to 96°]", "Ca": "3 P (1 at 2.89 and 2 at 2.91 Å) and 3 Br (2 at 3.38 and 1 at 3.43 Å) [CaP₃Br₃ octahedron, angles 78 to 103°]", "P1": "2 Ca at 2.91 Å and 4 Ba (1 at 3.12, 2 at 3.16 and 1 at 3.17 Å)", "P2": "1 Ca at 2.89 Å and 5 Ba (2 at 3.13, 2 at 3.16 and 1 at 3.17 Å)", "Br1": "2 Ca at 3.38 Å and 4 Ba (1 at 3.38, 1 at 3.42 and 2 at 3.52 Å)", "Br2": "5 Ba (2 at 3.41, 2 at 3.42 and 1 at 3.55 Å) and 1 Ca at 3.43 Å"}, "lowest_mixture_of_other_formulas": [{"formula": "Ba2PBr", "space_group": "R-3m", "share_of_atoms": 0.75, "formation_energy_eV_per_atom": -1.852, "structure_is_by_analogy": true}, {"formula": "Ca2PBr", "space_group": "R-3m", "share_of_atoms": 0.25, "formation_energy_eV_per_atom": -1.808, "structure_is_by_analogy": true}], "energy_above_that_mixture_meV_per_atom": 26}, "notes_on_the_results": {"notes": ["Through their 3 P and 3 Br, Ba1 and Ba3 each share edges with 9 Ba and 3 Ca, and corners with 3 Ba (Ba–P/Br–Ba 170 to 178°) and 3 Ca. Through its 3 P and 3 Br, Ba2 shares edges with 8 Ba and 4 Ca, and corners with 6 Ba (Ba–P/Br–Ba 170 to 178°). Through its 3 P and 3 Br, Ca shares edges with 10 Ba and 2 Ca, and corners with 6 Ba.", "The formation energy is relative to bcc Ba, fcc Ca, black P (measured enthalpies usually start from red P or else from white P, which lies higher) and solid Br₂.", "No moments survive from a start with parallel spins.", "The band gap is indirect, from the zone-boundary point k = (0.5, 0.5, −0.5) to the zone-boundary point k = (1, 0, 0). The least direct gap lies at the zone-boundary point k = (0.5, 0.5, −0.5). Here k is in the reciprocal axes of the conventional cell."], "on_the_method": {"known_error": "On compounds with a large volume per atom in our tests, it missed measured formation enthalpies by 0.06 eV per atom and volumes by 1.7% on average. Its competing phases and elements may have used any of our builds. Put on one zero, their energies agreed within 0.13 meV per atom in nine of ten, but about one magnetic run in fifty ended in another state."}}, "run_times": {"relaxation_and_ground_state": ["The learned potential PET-MAD, first guess at the structure, which DFT may not use (8 atoms): 19 s on 4 vCPUs (AMD EPYC).", "r²SCAN+rVV10 single point, 2 runs (8 atoms): 16 s (36 k-points, spin-polarised) and 22 s (128 k-points) on 4 vCPUs (Intel Xeon).", "r²SCAN+rVV10 relaxation (8 atoms, 36 k-points, 5 steps): 20 s on 4 vCPUs (Intel Xeon).", "r²SCAN+rVV10 single point with band energies (8 atoms, 36 k-points, bands at 60 k-points): 5 s on 16 vCPUs (AMD EPYC).", "r²SCAN+rVV10 single point with band energies (8 atoms, 36 k-points, bands at 18 k-points): 20 s on 4 vCPUs (Intel Xeon).", "Together these used 7.8 vCPU-minutes."]}}